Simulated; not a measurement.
{"formula": "Na3Tm2BiS6", "space_group": "C2/m", "property": "refractive index and optical absorption", "method": {"name": "r²SCAN by independent particles, moved to HSE06's gap, without excitons, local fields, phonons or spin–orbit coupling", "program": "Our DFT code (and our DFT code for the ground state's spin–orbit coupling)", "known_error": "We have no test with 4f electrons held in the core, and in our tests on 54 other crystals with direct gaps over 1.2 eV, it missed the refractive index measured below the gap by 3% on average."}, "notes": ["If p, d or f levels of Bi form a band edge, spin–orbit coupling mixes them, which can brighten a weak or forbidden transition, though not one that parity forbids. The 4f electrons of Tm are held in the core, so every transition from or to them is missing, and the real crystal can absorb light below these onsets.", "The onsets share the error of HSE06's gap. In our tests on 56 compounds of Tl, Pb or Bi, HSE06 without spin–orbit coupling missed the measured gap by 0.5 eV on average, and was usually too wide.", "Coordinates of k are in the reciprocal axes of the conventional cell.", "The remaining notes are on the crystal's structure and ground state.", "Tm is calculated as trivalent, with its 4f electrons held in the core, so their moment and levels are left out. Its PAW file is pslibrary's, regenerated with an added f projector that was set by agreement with VASP.", "Tm's empty 4f level may really lie below the conduction band, and narrow the gap.", "Without spin–orbit coupling, the gap in r²SCAN of a compound of Pb, Bi or Po can be far wider than the real one, as it is in PbTe and Bi₂Te₃.", "With spin–orbit coupling a gap in r²SCAN is usually too narrow, so it needn't be nearer the real one than the gap without."], "structure": {"cell": {"a": 6.868, "b": 11.896, "c": 7.016, "beta": 109.08}, "sites": [["Na", "2a", 0, 0, 0], ["Na", "4g", 0, 0.3368, 0], ["Tm", "4h", 0, 0.1671, 0.5], ["Bi", "2d", 0, 0.5, 0.5], ["S", "4i", 0.2318, 0, 0.7288], ["S", "8j", 0.2487, 0.3278, 0.7287]], "relaxed_in": "r²SCAN", "starting_structure": "a calculated one from the Alexandria database"}, "values": {"refractive_index_at_long_wavelengths": 2.4, "electronic_permittivity": 5.75, "refractive_index_at_589_nm": 2.54, "refractive_index_at_589_nm_by_polarisation": {"perpendicular to the ab plane": 2.41, "along a": 2.6, "along b": 2.6}, "birefringence_at_long_wavelengths": 0.152, "birefringence_at_589_nm": 0.187, "abbe_number": 13, "onset_of_direct_absorption_at_1_per_μm_eV": 3.94, "onset_above_band_gap_eV": 0.32, "onset_of_direct_absorption_at_10_per_μm_eV": 4.03, "direct_absorption_at_589_nm_per_μm": 0, "efficiency_of_an_ideal_solar_cell_0.5_μm_thick_by_direct_absorption_percent": 0.0}, "ground_state": {"method": "r²SCAN", "program": "Our DFT code, and our DFT code for spin–orbit coupling", "energy_above_hull_meV_per_atom": 1, "magnetic_order_without_4f_moments": "none"}, "notes_on_the_results": {"notes": ["Every transition is moved up by 0.42 eV, which makes the least direct gap 3.94 eV, as in HSE06. The band gap in HSE06 is 3.63 eV, and without phonons nothing is absorbed between the two.", "The transition across r²SCAN's least direct gap, at a point near k = (0, 0.7, 0), is weak: its Kane energy 2|p|²/m is 0.62 eV, as a mean over polarisations. The first transition at that point whose mean Kane energy is 1 eV or more lies 0.41 eV higher. But absorption is strong just above that gap, so the transition across the least direct gap doesn't describe the edge.", "The polarisations' onsets lie close together: their spread, from where one reaches 1 per μm to where all do, is 0.03 eV.", "Up to 11 eV, the mean ε₂, smoothed by 0.1 eV, has peaks of 14 at 5.1 eV and 6.5 at 7.3 eV.", "The mean indices, the absorption, its onsets and the efficiency are from n and k averaged over the three principal polarisations, whose permittivities are the eigenvalues of the complex tensor. The electronic permittivity is the mean of those eigenvalues in the static limit, and so needn't be the mean index squared.", "Spin–orbit coupling, which is left out, narrows the least direct gap by an estimated 0.81 eV, and may move the onsets by as much. A solar cell's efficiency could be far from this one. That estimate is from r²SCAN's gaps with and without the coupling, in our DFT code.", "The remaining notes are on the crystal's structure and ground state.", "The earlier builds can't add it with PAW files that hold 4f electrons in the core. The two runs' gaps are 2.65 eV with the coupling and 3.16 eV without it, and the gap that is given adds that change to the ground state's own."]}, "run_times": {"this_property": ["Our DFT code, HSE06 single point with band energies (12 atoms, 3×3×3 k-mesh, bands at 8 k-points): 3.3 min on 16 vCPUs (Intel Xeon).", "Our DFT code, r²SCAN single point with independent-particle optics (12 atoms, 4×4×4 k-mesh, 111 bands, k·p interpolation between the k-points): 1.8 min on 4 vCPUs (Intel Xeon).", "Our DFT code, r²SCAN single point with independent-particle optics (12 atoms, 4×4×4 k-mesh, 1 k-point for the optics, 37 empty bands): 37 s on 4 vCPUs (Intel Xeon).", "Together these used 63 vCPU-minutes."]}}